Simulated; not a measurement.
{"formula": "LaY2In3Te6", "space_group": "C2/m", "property": "lattice thermal conductivity", "of": {"temperature_K": 600}, "method": {"name": "the phonons' Boltzmann equation with three-phonon, four-phonon and isotope scattering, and wave-like tunnelling between branches, on forces from r²SCAN+rVV10", "program": "The DFT code, phono3py 4.13 and FourPhonon 1.3, with our own scripts for the force constants", "known_error": "In our tests near 300 K, some in PBEsol, crystals that were too anharmonic for this method or had imaginary modes came out at 0.3 to 4 times the measured value."}, "notes": ["La and Y are ordered here on sites with like surroundings, over which a real sample may mix them at random. The conductivity is the ordered model's. Scattering by disorder is left out, so the disordered alloy's may be several times lower, above all where it mixes unlike masses.", "An element's sites are numbered in the order in which the structure lists them.", "Wavevectors q are in the reciprocal axes of the conventional cell. After ≡ comes the shortest equivalent one.", "The values leave out spin–orbit coupling."], "caution": "Some of these results are doubtful; see the notes after them.", "values": {"conductivity_W_per_m_K": null}, "structure": {"cell": {"a": 7.71, "b": 13.337, "c": 8.412, "beta": 107.75}, "sites": [["La", "2a", 0, 0, 0], ["Y", "4g", 0, 0.333, 0], ["In", "2d", 0, 0.5, 0.5], ["In", "4h", 0, 0.1638, 0.5], ["Te", "4i", 0.2712, 0, 0.7781], ["Te", "8j", 0.2479, 0.1725, 0.226]], "relaxed_in": "r²SCAN+rVV10", "starting_structure": "a calculated one from the Alexandria database"}, "ground_state": {"method": "r²SCAN+rVV10", "program": "dft", "energy_above_hull_meV_per_atom": 53, "magnetic_order": "none"}, "notes_on_the_results": {"notes": ["The conductivity isn't settled, since in displacements as large as thermal motion's at 600 K the cubic forces are 31.9% of the harmonic ones, and we trust force constants of the lattice at rest only up to 30%. The fitted force constants give no imaginary phonon.", "Its phonons' widths are on average 9.4% of their frequencies, where we trust this perturbation theory only up to 8%. Without four-phonon scattering, whose calculated rates are unsure once they are so high, the mean width would be 5.1%. The solution itself came to 0.54 W/(m K), as a mean over directions. That and the figures below may be far off, and count as no values. In our tests, crystals that were too anharmonic mostly came out at 0.4 to 0.9 times their measured conductivities, but CuI at 4 times. The force constants were fitted to the forces in 118 randomly displaced supercells, without the long-range forces of Born charges, for which the crystal's gap in r²SCAN+rVV10 is too narrow.", "By direction, the solution came to 0.61 W/(m K) along a, 0.59 along b and 0.46 along c, and its principal values are 0.43, 0.59 and 0.62. The lowest lies 6° from the normal to a and b.", "The heat capacity is 1.20 MJ/(m³ K). In displacements as large as classical thermal motion's, the cubic forces are 32% of the harmonic ones. The strongest bonds set that figure, which says little of a loosely held atom. Over all the modes, most of which carry little heat, the phonons' widths are on average 9.4% of their frequencies, and would be 5.1% without four-phonon scattering. Four-phonon collisions make 21% of the scattering of those that carry the heat.", "Half of the heat is carried by phonons below 27 cm⁻¹, and nine tenths below 72, in a spectrum that reaches 175. Half is carried by free paths of over 7.5 nm, in modes that hold 1.2% of the heat capacity. Half is carried by phonons that are faster than 1.6 km/s, and half by those that live longer than 3.8 ps. These medians follow whichever modes still carry the heat, so more scattering can raise them.", "By frequency, in steps of 20 cm⁻¹ from zero, the shares of the heat are 32, 45, 9, 7, 2, 0 and 2%, with 4% above 140. By branch, counted from the lowest at each wavevector, the first 6 carry 36, 27, 16, 1, 1 and 1%, and the other 30 together 19%.", "These are the 8 modes with the largest shares of the heat on this mesh of 810 wavevectors, each with its number of equivalent wavevectors, its frequency, speed and lifetime, and their joint share: branch 1 at q = (0, 1/5, 1/9), ×4, 10 cm⁻¹, 1.8 km/s, 40 ps, 2.5%; branch 3 at q = (1/9, 0, 0), ×2, 15 cm⁻¹, 2.9 km/s, 22 ps, 2.3%; branch 1 at q = (0, 1/5, 0), ×2, 7 cm⁻¹, 1.4 km/s, 94 ps, 2.2%; branch 1 at q = (1/9, 0, −1/9), ×2, 8 cm⁻¹, 1.4 km/s, 91 ps, 2.2%; branch 1 at q = (1/9, 1/5, 0), ×4, 10 cm⁻¹, 1.6 km/s, 42 ps, 2.2%; branch 2 at q = (0, 1/5, 1/9), ×4, 13 cm⁻¹, 2.8 km/s, 9.2 ps, 1.4%; branch 3 at q = (0, 1/5, 0), ×2, 16 cm⁻¹, 3.1 km/s, 12 ps, 1.4%; branch 2 at q = (1/9, 0, −1/9), ×2, 9 cm⁻¹, 1.4 km/s, 52 ps, 1.2%. The modes nearest Γ also stand for the longer waves that the mesh misses, so their shares, and those of the lowest frequencies, depend on the mesh. The four-phonon rates are sampled at random, so the lifetime and share of a mode that is scattered mostly that way can be far off.", "It would be 26% higher without four-phonon scattering, the same with one isotope of each element, and the same by relaxation times. Tunnelling between modes gives 31% of it, or 0.17 W/(m K), which is left out of the shares of the heat above. Our own correction for the longest sound waves, which phono3py's mesh samples poorly, gives 8% of the conductivity. In grains of 100 nm, whose walls scatter every phonon, it is 0.49 W/(m K), or 91% as much. That includes 0.17 W/(m K) of tunnelling, which was calculated again with the walls' scattering added to the modes' widths. Of the heat in those grains, tunnelling aside, half is carried below 30 cm⁻¹ and nine tenths below 76, and the lowest three branches carry 75%. With tunnelling, the conductivity within such a grain is 0.55 W/(m K) along a, 0.52 along b and 0.42 along c. Tunnelling isn't calculated again for the mean values without four-phonon scattering and with one isotope of each element, but is held at 0.17 W/(m K).", "By the fitted force constants, the lowest optical mode at Γ is 44 cm⁻¹, with 98% of its kinetic energy on In (66% on In1 and 32% on In2); and the lowest mode of the waves that double the cell, at the zone-boundary point q = (1, 0, 0) ≡ (0, 1, 0), is 31 cm⁻¹, with 44% of its kinetic energy on Te (30% on Te1 and 14% on Te2), 32% on In (20% on In1 and 12% on In2) and 19% on La. Under 40 cm⁻¹ the fit can be off by tens of cm⁻¹, and can hide a weak instability. A mode can be low because its atoms are heavy, so these shares needn't show which atom is held most loosely.", "At 600 K its phonons are strongly damped. Heat then also shifts their frequencies, which is left out, and can change the value by a third or more.", "A separate calculation of its harmonic spectrum, by frozen waves, found no imaginary mode at its own wavevectors.", "The remaining notes are on the crystal's structure and ground state.", "In r²SCAN+rVV10, a gap as narrow as this crystal's is often half the real one, or less."]}, "run_times": {"this_property": ["Drawing of randomly displaced supercells: 1 s on 4 vCPUs (AMD EPYC).", "r²SCAN+rVV10 single point, 122 runs: from 10 s (36 atoms, 12 k-points) to 5.9 min (60 atoms, 40 k-points) on 16 vCPUs, summing to 2.0 h.", "phono3py and FourPhonon, phonon Boltzmann transport with three-phonon scattering and randomly sampled four-phonon processes, after a fit of force constants to given forces (12 atoms, 810 three-phonon q-points): 6.7 min on 16 vCPUs (Intel Xeon).", "Together these used 34 vCPU-hours."]}}